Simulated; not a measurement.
{"formula": "K3MgIn3Br8", "space_group": "R-3m", "property": "electric field gradients and quadrupole couplings", "method": {"name": "r²SCAN+rVV10", "program": "dft", "known_error": "In our tests on 74 crystals, 83 quadrupole couplings of various elements lay typically 10% from the measured ones, and within 25% four times in five, though small ones can be far off."}, "notes": ["The gradients are for atoms at rest. Vzz is the tensor's principal value of largest size. A coupling is the size of eQVzz/h, for the isotope's tabulated quadrupole moment Q (Stone, IAEA, INDC(NDS)-0833, 2021). A site's number counts its element's sites in the structure's order.", "Spin–orbit coupling is left out, which can move the gradients at and beside In. In our tests it moved some heavy elements' by next to nothing, and Bi's in Bi₂Se₃ by over half.", "The remaining notes are on the crystal's structure and ground state.", "The gap of a halide in r²SCAN+rVV10 is typically 25 to 35% too narrow, by our tests."], "values": {"sites": {"K": {"Vzz_1e21_V_per_m2": 1.19, "asymmetry": 0.54, "isotope": "39K", "quadrupole_coupling_size_MHz": 1.73, "highest_NQR_line_MHz": 0.908}, "Mg": {"Vzz_1e21_V_per_m2": -0.029, "asymmetry": 0.0, "isotope": "25Mg", "quadrupole_coupling_size_MHz": 0.14, "highest_NQR_line_MHz": 0.042}, "In": {"Vzz_1e21_V_per_m2": 2.5, "asymmetry": 0.61, "isotope": "115In", "quadrupole_coupling_size_MHz": 46.6, "highest_NQR_line_MHz": 7.53}, "Br1": {"Vzz_1e21_V_per_m2": 0.72, "asymmetry": 0.0, "Vzz_axis": "along c", "isotope": "79Br", "quadrupole_coupling_size_MHz": 5.35, "highest_NQR_line_MHz": 2.68}, "Br2": {"Vzz_1e21_V_per_m2": 6.15, "asymmetry": 0.1, "Vzz_axis": "towards a neighbouring Mg", "isotope": "79Br", "quadrupole_coupling_size_MHz": 45.9, "highest_NQR_line_MHz": 23.0}}}, "structure": {"cell": {"a": 9.118, "c": 22.707}, "sites": [["K", "9d", 0.5, 0, 0.5], ["Mg", "3b", 0, 0, 0.5], ["In", "9e", 0.5, 0, 0], ["Br", "6c", 0, 0, 0.2478], ["Br", "18h", 0.1406, 0.8594, 0.5692]], "relaxed_in": "r²SCAN+rVV10", "starting_structure": "a calculated one from the Alexandria database"}, "ground_state": {"method": "r²SCAN+rVV10", "program": "dft", "energy_above_hull_meV_per_atom": 62, "magnetic_order": "none"}, "notes_on_the_results": {"notes": ["By Löwdin's projections, Br1's p orbital along the axis of Vzz holds 1.85 electrons, and the two across it 1.85 each on average; Br2's p orbital along the axis of Vzz holds 1.87 electrons, and the two across it 1.87 each on average. These counts move charge from anions to cations, so they compare only between sites with like neighbours, and to about 0.03 electron. In our tests an imbalance of under 0.2 electron followed the gradient poorly."]}, "run_times": {"this_property": ["r²SCAN+rVV10 single point with electric field gradients (15 atoms, 4×4×4 k-mesh): 16 s on 4 vCPUs (AMD EPYC).", "r²SCAN+rVV10 single point (15 atoms, 4×4×4 k-mesh): 23 s on 4 vCPUs (AMD EPYC).", "Together these used 2.6 vCPU-minutes."]}}